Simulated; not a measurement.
{"formula": "Zr10Ge7", "space_group": "P-31m", "property": "electron–phonon coupling and superconductivity", "method": {"name": "Harmonic phonons and their coupling to the electrons by linear response in r²SCAN, without spin–orbit coupling, and then the isotropic Eliashberg equations, with an assumed μ* of 0.13, the conventional value (arXiv:cond-mat/9604124), which we take at the phonons' root mean square energy", "program": "dft", "known_error": "In our tests on 39 superconductors it gave 0.3 to 5.5 times the measured transition temperature, and typically 1.3 times, on 20 its λ was typically 1.5 times the value inferred from experiment, and a few metals that hardly superconduct, or don't, got transitions of up to 12 K."}, "notes": ["The mesh of phonons stands for a supercell 11 Å wide. The electrons' smearing of 0.4 eV, with which the phonons were calculated, can hide a weak charge-density wave. For the sums over the Fermi surface, the phonons and their coupling were interpolated onto a much denser mesh.", "A transition temperature of zero means that none was found down to 0.1 K."], "structure": {"cell": {"a": 8.195, "c": 5.718}, "sites": [["Zr", "2c", "1/3", "2/3", 0], ["Zr", "2d", "1/3", "2/3", 0.5], ["Zr", "6k", 0.2638, 0, 0.2598], ["Ge", "1a", 0, 0, 0], ["Ge", "6k", 0.3886, 0, 0.7521]], "relaxed_in": "r²SCAN", "starting_structure": "a guess, made by putting other elements into another crystal's structure, and relaxing or resizing it with learned potentials"}, "values": {"electron_phonon_coupling_lambda": 0.33, "lambda_by_the_element_that_moves": {"Zr": 0.2, "Ge": 0.12}, "three_lowest_branches_share_of_lambda_percent": 9, "most_strongly_coupled_share_of_the_zone_that_gives_half_of_lambda_percent": 43, "superconducting_temperature_K": 0.0, "superconducting_temperature_at_other_mu_star_K": {"0.10": 0.19, "0.16": 0}, "superconducting_temperature_anisotropic_K": 0.0, "sommerfeld_coefficient_with_phonon_enhancement_mJ_per_K2_per_mol_of_formula_units": 24, "states_of_both_spins_at_fermi_level_per_eV_per_atom": 0.46, "plasma_energy_eV": 2.5, "root_mean_square_fermi_speed_1e6_m_per_s": 0.32, "coupling_weighted_logarithmic_mean_phonon_energy_meV": 17, "coupling_weighted_root_mean_square_phonon_energy_meV": 19, "lambda_times_mean_square_phonon_energy_meV2": 120, "phonon_energy_below_which_half_of_lambda_lies_meV": 17, "highest_phonon_energy_meV": 35}, "ground_state": {"method": "r²SCAN", "program": "dft", "energy_above_hull_meV_per_atom": 19, "magnetic_order": "none"}, "notes_on_the_results": {"notes": ["With an eighth of the points on the mesh for the Fermi surface, λ comes out within 1%. The full mesh's density of states is within 3% of the converged one. The phonons' own mesh wasn't refined."]}, "run_times": {"this_property": ["r²SCAN single point (17 atoms, 36 k-points): 15 s on 4 vCPUs (Intel Xeon).", "r²SCAN single point (17 atoms, 324 k-points): 18 s on 16 vCPUs (Intel Xeon).", "r²SCAN relaxation (17 atoms, 175 k-points, 4 steps): 18 s on 16 vCPUs (Intel Xeon).", "r²SCAN DFPT electron–phonon coupling with its ground state, Boltzmann resistivity and Eliashberg equations (17 atoms, 6×6×6 k-mesh, 2×2×2 q-mesh, 14×14×14 fine k- and q-mesh): 35 min on 60 vCPUs (Intel Xeon).", "Together these used 35 vCPU-hours."]}}